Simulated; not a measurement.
{"formula": "Y(SeO3)F", "space_group": "P-1", "property": "band gap", "method": {"name": "HSE06, without phonons or spin–orbit coupling, but for the values that name the coupling", "program": "dft", "known_error": "In our tests on crystals other than halides to which it gave 4 to 6 eV, HSE06 missed 14 measured band gaps by 0.4 eV on average, nearly always too narrow, and 28 edges of absorption by as much, either way."}, "notes": ["HSE06's band edges were sought on its k-mesh, at points where the ground state's bands lie at or near their edges, and where its own levels pointed to a narrower gap. So a place that symmetry doesn't fix is usually taken from those bands, and is only rough.", "Coordinates of k are in the reciprocal axes of the conventional cell."], "caution": "The crystal's structure or ground state is in some doubt; see the notes after the results.", "structure": {"cell": {"a": 4.366, "b": 6.53, "c": 6.958, "alpha": 92.4, "beta": 95.03, "gamma": 96.49}, "sites": [["Y", "2i", 0.0414, 0.1359, 0.2573], ["Se", "2i", 0.18, 0.3554, 0.7783], ["O", "2i", -0.0075, 0.817, 0.0713], ["O", "2i", 0.0889, 0.4867, 0.2695], ["O", "2i", 0.1167, 0.177, 0.5857], ["F", "2i", 0.4583, 0.8422, 0.7589]], "relaxed_in": "r²SCAN", "starting_structure": "a calculated one from the Open Quantum Materials Database"}, "values": {"band_gap_eV": 5.7, "gap_type": "indirect", "valence_top_at": "near k = (−0.5, 0.1, 0.35)", "conduction_bottom_at": "zone-boundary point k = (0.5, −0.5, 0)", "least_direct_gap_eV": 5.77, "least_direct_gap_at": "near k = (−0.49, 0.27, 0.17)", "band_gap_with_spin_orbit_eV": 5.69}, "ground_state": {"method": "r²SCAN", "program": "dft", "energy_above_hull_meV_per_atom": 10, "band_gap_eV": 4.67, "magnetic_order": "none"}, "notes_on_the_results": {"notes": ["The gap with spin–orbit coupling is HSE06's, less the 0.01 eV that the coupling takes from the gap in r²SCAN on this structure.", "The remaining notes are on the crystal's structure and ground state.", "Another structure of this formula, one from the Materials Project in space group P2_1/c, lies 7 meV per atom below the crystal."]}, "run_times": {"this_property": ["HSE06 single point with band energies (12 atoms, 32 k-points, bands at 6 k-points): 16 s on 16 vCPUs (AMD EPYC).", "r²SCAN+SOC single point with band energies (12 atoms, 54 k-points, with a search for the band edges over many further k-points): 11 s on 16 vCPUs (AMD EPYC).", "Together these used 7.2 vCPU-minutes.", "Of these, the runs added for a study of the band edges with spin–orbit coupling (methods run: r²SCAN+SOC) used 2.9 vCPU-minutes.", "A calculation may also rest on runs that weren't added for it."]}}